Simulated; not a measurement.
{"formula": "VCl2", "space_group": "P-3m1", "property": "relaxed structure and ground state", "method": {"name": "MS2", "program": "VASP 6.6.1", "in_general": "The crystal is relaxed with density functional theory in VASP, a plane-wave PAW code, using MS2, a meta-GGA functional, with spin. DFT starts from a learned potential's guess (PET-MAD or PET-OMat) where that lies near the starting structure, and from the starting structure too where the guess goes far. A few collinear magnetic orders are tried wherever a moment survives, and the relaxation keeps the starting symmetry unless such an order lowers it. All this is at 0 K, for perfectly ordered crystals, without zero-point energy, spin–orbit coupling, a Hubbard U or long-range dispersion forces. VASP gives the energies, forces and stresses, and our own optimiser moves the atoms and the cell, with the stress corrected for the finite cutoff. In our tests, runs on one structure settled in states up to 0.17 eV per atom apart, and volumes were up to 8% too small."}, "caution": "Some of these results are doubtful; see the notes after them.", "values": {"volume_Å3_per_atom": 23.2, "density_g_per_cm3": 2.91, "formation_energy_eV_per_atom": -1.599, "band_gap_eV": 2.82, "least_direct_gap_eV": 2.83, "magnetic_order": "antiferromagnetic", "net_spin_moment_μB_per_formula_unit": 0.0, "largest_atomic_spin_moment_μB": 2.42}, "structure": {"cell": {"a": 3.565, "c": 6.326}, "sites": [["V", "1a", 0, 0, 0], ["Cl", "2d", "1/3", "2/3", 0.2203]], "relaxed_in": "MS2", "starting_structure": "a calculated one from the Materials Project", "before_relaxation": {"space_group": "P-3m1", "cell": {"a": 3.639, "c": 6.091}, "sites": [["V", "1a", 0, 0, 0], ["Cl", "2d", "1/3", "2/3", 0.2217]]}}, "measured": ["Measured at an unlisted temperature: a = 3.600 Å and c = 5.830 Å (Acta Chemica Scandinavica 13, 2146, 1959; COD 1528165). The relaxed volume is 6.4% larger. Only the cell is compared, since that entry's coordinates are uncertain."], "notes_on_the_results": {"notes": ["Relaxed VCl₂: space group P-3m1, 3 atoms in the primitive cell, 23.20 Å³ per atom, 2.91 g/cm³", "Neighbours: V has 6 Cl at 2.49 Å [VCl₆ octahedron]. Cl has 3 V at 2.49 Å. The shortest V–V distance is 3.56 Å.", "The strongest bonds, judged by their lengths, form layers, and the shortest contact between those is Cl–Cl at 4.09 Å.", "Formation energy: −1.599 eV per atom, from bcc V (space group Im-3m) and Cl₂ molecules.", "Magnetism: antiferromagnetic, with no net moment. Spins are opposed in 2/3 of the V–V pairs at 3.56 Å. The moments within atomic spheres, whose radii are about 0.4 of each atom's shortest bond and so grow with it, are V ±2.42 μB.", "This is the lowest state found from nine collinear starts. On the structure relaxed from parallel spins, rougher runs with fewer k-points give the states these energies in meV per V, by the share of V–V pairs that are opposed: this order (2/3 at 3.64 Å, half at 6.20 Å and 1/3 at 6.30 Å), −33; 2/3 at 3.64 Å, none at 6.20 Å and 1/3 at 6.30 Å, −33; 2/3 at 3.64 Å, all at 6.20 Å and 1/3 at 6.30 Å, −33; 2/3 at 3.64 Å, all at 6.20 Å and 2/3 at 6.30 Å, −32; parallel, 0. With each relaxed and with the full k-points, this state lies 51 meV per V below parallel spins. The list leaves out further states, from −32 up.", "By our own fit to the orders' energies, the V–V pairs at 3.64 Å favour opposed spins, yet this order has 1/3 of them parallel. So a non-collinear order, which this search leaves out, is likely to be lower on the undistorted crystal, although this order's distortion can make up for that.", "This order strains the crystal by up to 0.8% and shifts atoms by up to 0.05 Å, which is averaged out in the structure above.", "Band gap (MS2): 2.82 eV, indirect. The least direct gap is 2.83 eV. That is in the zone of the magnetic cell, which is 4 times as large as the crystal's primitive cell and folds its bands."]}, "run_times": {"this_calculation": ["VASP, MS2 single point, 12 runs (light settings): from 31 s (3 atoms, 75 k-points) to 7.8 min (12 atoms, 36 k-points, spin-polarised) on 4 vCPUs, summing to 26 min.", "VASP, MS2 single point, 3 runs (12 atoms, 48 k-points, spin-polarised, light settings): 3.8 to 5.0 min each on 16 vCPUs, summing to 13 min.", "The learned potential PET-OMat, finite-difference Hessian to precondition DFT's relaxation, 6 runs: from 10 s to 11 s (both of those: 3 atoms) on 4 vCPUs (AMD EPYC), summing to 61 s.", "VASP, MS2 relaxation, 5 runs (spin-polarised): from 3.8 min (3 atoms, 75 k-points, 4 steps) to 21 min (12 atoms, 18 k-points, 5 steps) on 16 vCPUs, summing to 56 min.", "VASP, MS2 relaxation (12 atoms, 128 k-points, spin-polarised, 3 steps): 26 min on 32 vCPUs (AMD EPYC).", "VASP, MS2 single point with band energies (12 atoms, 128 k-points, bands at 220 k-points, spin-polarised): 34 min on 32 vCPUs (AMD EPYC).", "Together these used 52 vCPU-hours."]}}